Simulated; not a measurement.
{"formula": "La(H2PO2)3", "space_group": "P-1", "property": "electric field gradients and quadrupole couplings", "method": {"name": "r²SCAN", "program": "dft", "known_error": "In our tests on 74 crystals, 83 quadrupole couplings of various elements lay typically 10% from the measured ones, and within 25% four times in five, though small ones can be far off."}, "notes": ["The gradients are for atoms at rest. Vzz is the tensor's principal value of largest size. A coupling is the size of eQVzz/h, for the isotope's tabulated quadrupole moment Q (Stone, IAEA, INDC(NDS)-0833, 2021). A site's number counts its element's sites in the structure's order.", "Our tests had no ²H. Where water or a CH₃, NH₃ or NH₄ group turns, a measured coupling is an average, and can be far smaller.", "The remaining notes are on the crystal's structure and ground state.", "The gap in r²SCAN is typically 20 to 30% too narrow, by our tests."], "caution": "Some of these results are doubtful; see the notes after them.", "values": {"sites": {"La": {"Vzz_1e21_V_per_m2": -7.12, "asymmetry": 0.96, "Vzz_axis": "at 39° to its shortest bond (to O)", "isotope": "139La", "quadrupole_coupling_size_MHz": 35.5, "highest_NQR_line_MHz": 6.84}, "H1": {"Vzz_1e21_V_per_m2": 1.65, "asymmetry": 0.01, "isotope": "2H", "quadrupole_coupling_size_MHz": 0.114, "highest_NQR_line_MHz": 0.086}, "H2": {"Vzz_1e21_V_per_m2": 1.66, "asymmetry": 0.02, "isotope": "2H", "quadrupole_coupling_size_MHz": 0.115, "highest_NQR_line_MHz": 0.087}, "H3": {"Vzz_1e21_V_per_m2": 1.65, "asymmetry": 0.01, "isotope": "2H", "quadrupole_coupling_size_MHz": 0.114, "highest_NQR_line_MHz": 0.086}, "H4": {"Vzz_1e21_V_per_m2": 1.65, "asymmetry": 0.02, "isotope": "2H", "quadrupole_coupling_size_MHz": 0.114, "highest_NQR_line_MHz": 0.086}, "H5": {"Vzz_1e21_V_per_m2": 1.63, "asymmetry": 0.02, "isotope": "2H", "quadrupole_coupling_size_MHz": 0.113, "highest_NQR_line_MHz": 0.085}, "H6": {"Vzz_1e21_V_per_m2": 1.65, "asymmetry": 0.01, "isotope": "2H", "quadrupole_coupling_size_MHz": 0.114, "highest_NQR_line_MHz": 0.086}, "P1": {"Vzz_1e21_V_per_m2": -0.8, "asymmetry": 0.71}, "P2": {"Vzz_1e21_V_per_m2": -2.31, "asymmetry": 0.98}, "P3": {"Vzz_1e21_V_per_m2": 1.65, "asymmetry": 0.89}, "O1": {"Vzz_1e21_V_per_m2": 8.02, "asymmetry": 0.11, "isotope": "17O", "quadrupole_coupling_size_MHz": 4.96, "highest_NQR_line_MHz": 1.49}, "O2": {"Vzz_1e21_V_per_m2": 8.28, "asymmetry": 0.22, "isotope": "17O", "quadrupole_coupling_size_MHz": 5.13, "highest_NQR_line_MHz": 1.52}, "O3": {"Vzz_1e21_V_per_m2": 8.1, "asymmetry": 0.26, "isotope": "17O", "quadrupole_coupling_size_MHz": 5.01, "highest_NQR_line_MHz": 1.48}, "O4": {"Vzz_1e21_V_per_m2": 8.24, "asymmetry": 0.2, "isotope": "17O", "quadrupole_coupling_size_MHz": 5.1, "highest_NQR_line_MHz": 1.52}, "O5": {"Vzz_1e21_V_per_m2": 8.44, "asymmetry": 0.12, "isotope": "17O", "quadrupole_coupling_size_MHz": 5.22, "highest_NQR_line_MHz": 1.56}, "O6": {"Vzz_1e21_V_per_m2": 8.07, "asymmetry": 0.15, "isotope": "17O", "quadrupole_coupling_size_MHz": 4.99, "highest_NQR_line_MHz": 1.49}}}, "structure": {"cell": {"a": 6.783, "b": 7.097, "c": 8.862, "alpha": 82.21, "beta": 74.59, "gamma": 71.83}, "sites": [["La", "2i", 0.2288, 0.4203, 0.1441], ["H", "2i", 0.1241, 0.8469, 0.6756], ["H", "2i", 0.1551, 0.9366, 0.8975], ["H", "2i", 0.2927, 0.8232, 0.3349], ["H", "2i", 0.2966, 0.4121, 0.5577], ["H", "2i", 0.3334, 0.0917, 0.5604], ["H", "2i", 0.399, 0.1401, 0.8107], ["P", "2i", 0.1784, 0.2785, 0.5628], ["P", "2i", 0.2204, 0.7756, 0.802], ["P", "2i", 0.3969, 0.8624, 0.1792], ["O", "2i", 0.0166, 0.2873, 0.7191], ["O", "2i", 0.0951, 0.3086, 0.4165], ["O", "2i", 0.1245, 0.612, 0.893], ["O", "2i", 0.2814, 0.0651, 0.1198], ["O", "2i", 0.4271, 0.6875, 0.0834], ["O", "2i", 0.4601, 0.7159, 0.7403]], "relaxed_in": "r²SCAN", "starting_structure": "a measured one from the Crystallography Open Database"}, "ground_state": {"method": "r²SCAN", "program": "dft", "energy_above_hull_meV_per_atom": 48, "magnetic_order": "none"}, "notes_on_the_results": {"notes": ["Where the asymmetry is near 1, Vzz's sign and axis say little."]}, "run_times": {"this_property": ["r²SCAN single point with electric field gradients (32 atoms, 120 k-points): 13 s on 16 vCPUs (AMD EPYC)."]}}